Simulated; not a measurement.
{"formula": "YbAu3Al7", "space_group": "R-3c", "property": "optical response and colour of a metal", "method": {"name": "r²SCAN", "program": "dft", "known_error": "In our tests on 21 metals, its reflectance near 633 nm missed the measured one by 4 percentage points in the median, but by 19 to 28 in copper, TiN and AuAl₂, and in an earlier test by 38 in VN."}, "notes": ["The spectrum is that of independent particles, without local fields or spin–orbit coupling. The free electrons' damping isn't calculated, but taken as 0.1 eV. The transitions between bands are smeared by 0.1 eV, and their lifetimes, which would smooth peaks and dips, are left out.", "r²SCAN puts the filled d bands of Au too high, so any transitions from them begin too low, in a true metal by some tenths of an eV. These are the figures of the magnetic order that is given, and can change much with that order. The plasma energy and colour can be far off if the moments are false. Correlation, which makes the electrons of a narrow f band heavier, is left out, so the real plasma energies are probably lower. r²SCAN misplaces the f levels of Yb, so the transitions from or to them are unreliable.", "The remaining notes are on the crystal's structure and ground state.", "r²SCAN binds trivalent Yb too weakly, by about 0.6 eV for each Yb atom beyond its usual error, and divalent YbCl₂ by 0.4, in our tests against measurement. It also puts Yb's filled 4f levels too high, which narrows the gap of a compound of divalent Yb or closes it."], "caution": "Some of these results are doubtful; see the notes after them.", "structure": {"cell": {"a": 8.033, "c": 21.094}, "sites": [["Yb", "6b", 0, 0, 0], ["Au", "18e", 0.3251, 0, 0.25], ["Al", "6a", 0, 0, 0.25], ["Al", "36f", 0.0103, 0.2056, 0.1373]], "relaxed_in": "r²SCAN", "starting_structure": "a measured one from the Crystallography Open Database"}, "values": {"unscreened_plasma_energy_of_free_electrons_eV": null, "reflectance_percent": null, "colour_CIELAB": null}, "ground_state": {"method": "r²SCAN", "program": "dft", "energy_above_hull_meV_per_atom": 10, "magnetic_order": "antiferromagnetic", "kind_of_order_is_decided_in_this_method": false}, "notes_on_the_results": {"notes": ["The DFT code lacked the memory to interpolate this spectrum, and summed it over its coarse mesh of k-points alone, so its values can be far off.", "The DFT code lacked the memory to interpolate between k-points, and summed over this coarse mesh's own, so these figures can be far off. They aren't given as values.", "The free electrons' plasma energy is 3.07 eV (3.4 across c and 2.1 along c). The plasmon is given for light polarised across c, where the crystal conducts best. That polarisation's ε₁ first rises through zero at 1.27 eV, but with an ε₂ of 19 that is too damped to count as a plasmon. The lowest zero that is sharp, or has little loss, is the plasmon at 16.38 eV.", "The transitions between bands give a mean ε₂ of 59 at 0.5 eV, 21 at 1 eV, 29 at 2 eV, 23 at 3 eV and 5.8 at 5 eV. Up to 8 eV, it has a local peak of 30 at 1.7 eV. For light polarised across c, their ε₂ is already over 1 at 0.3 eV, the lowest energy that is looked at, so no onset is given. A clear window, in which it stays under 1 just above the plasmon, is looked for only where the plasmon lies under 5 eV.", "At 633 nm (1.96 eV) the mean ε is 5.8 + 29i, which carries no surface plasmon at this wavelength, so that the quality −ε₁/ε₂ counts as 0, and a flat surface reflects 58%, as a mean over polarisations. By axis it reflects 59% across c and 55% along c, a contrast of 5 points by the unrounded values.", "It reflects 59% at 450 nm, 57% at 550 nm and 57% at 650 nm. In daylight that is a lightness L* of 81, with a* = 1 (red is positive and green negative) and b* = −1 (yellow is positive and blue negative), for a chroma of 1.", "An opaque piece absorbs 41% of sunlight (AM1.5G), and a free film 10 nm thick, with its ε averaged over directions, would pass 16% of daylight.", "A sphere of it in water, far smaller than the wavelength, has a cross-section for absorption, in μm² for each μm³, of 10 from 400 to 700 nm and 4.4 from 700 to 1350 nm, as means over photon energy. Between 0.5 and 5 eV its most prominent peak is at 1.27 eV, where it is 5.4 and ε is −0.06 + 19i for the polarisation that absorbs most. By 5 eV it has risen further, to 74. The sphere's plasmon needs ε₁ near −3.5 and a small ε₂.", "From 800 to 2500 nm the transitions between bands give a mean ε₂ of 29. Within that range their ε₂ is 59 at 0.5 eV, 35 at 0.75 eV, 21 at 1 eV, 18 at 1.25 eV and 26 at 1.5 eV.", "From 1.97 eV to 2.59 eV, ε₁ is negative for one polarisation and positive for another, and that is the widest of several such stretches. But to count as hyperbolic it has to be larger in size than ε₂ in both, and no such range is 0.05 eV wide. Within that stretch it comes nearest at 2.36 eV, where ε is −3.0 + 23i across c and 8.5 + 27i along c.", "The remaining notes are on the crystal's structure and ground state.", "The magnetic order is undecided, since the lowest states are too close to rank with confidence. DFT often gives a metal weak moments that the real one lacks, so this one's may not be real.", "Spin–orbit coupling takes the ground state's density of states at the Fermi level from 0.57 to 0.81 per eV per atom. So large a change may come from a sharp peak, and is then unreliable."]}, "run_times": {"this_property": ["r²SCAN single point with independent-particle optics, with its SCF unconverged (44 atoms, 108 k-points, 249 empty bands, spin-polarised): 11 min on 16 vCPUs (AMD EPYC).", "r²SCAN single point with independent-particle optics (44 atoms, 108 k-points, 249 empty bands, spin-polarised): 19 min on 16 vCPUs (AMD EPYC).", "Together these used 7.9 vCPU-hours."]}}